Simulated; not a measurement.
{"film": "amorphous InGaZnO₄ (cooled at 270 K/ps)", "defect": "one added F", "series": "Added F atoms in amorphous InGaZnO₄ (cooled at 270 K/ps), from site to site", "method": "Plane-wave PAW DFT in our DFT code, at the one k-point (¼, ¼, ¼) and at the film's own fixed lattice. r²SCAN found the structures, with the middle of a smooth cutoff at 330 eV in the searches and then at 540 eV. HSE06, DD-PBE0 and HISS are single points at those structures, at 510 eV. DD-PBE0 has 1/ε∞ = 0.279 of exact exchange, by the film's calculated ε∞, and HISS is a double range-separated hybrid. An even number of electrons was relaxed without spin, and then tested for a lower magnetic state in r²SCAN, but not in the hybrids. \"HSE06, relaxed\" is no single point, but has each structure converged again in HSE06. At each charge DFT relaxed starting structures about the site. Where a first round of those gave a form of the wanted sort, with an even number of electrons, a learned potential proposed more. The lowest form of that sort was taken, which needn't be the lowest in the cell. Where hops were searched, it then settled, step by step, into any lower minimum that it reaches with its charge kept, either over less than 0.2 eV or, if that minimum is no hop away, by a way no higher than its lowest hop. The film wasn't annealed about it. Only the ion F⁻ was searched, between the film's atoms or in the place of an O that it pushes out. The first starts lay within about 3.5 Å of the chosen O, and were followed wherever they relaxed to. A formation energy has the Fermi level at the same method's conduction edge, counts F from ½F₂ at rest, and has Kumagai and Oba's correction for a charge's images. The edges are from a 2×2×2 mesh through Γ. Electrons that spread over more than a quarter of the atoms are the band's, and give no value. Atoms' charges and spins, lengths and harmonic wavenumbers are r²SCAN's, the last with all but the defect's own atoms held. A free energy adds the ideal gases, those atoms' modes and an O₂'s spin states, less the chosen O's three modes for each O of the film that those atoms include or replace, and no other change in the film's vibrations or edges. To see whether the glass itself had relaxed, each of r²SCAN's forms was undone and relaxed, which can miss a gain. A form one hop away wasn't, and may include one. It's the end of a hop that was recorded, and others may end lower. In, Ga and Zn count as bonded to O, F or N within 2.65, 2.35 and 2.5 Å, and to Cl within 0.35 more. Two anions are bonded within 2.1 Å, or 2.3 with Cl. A metal's count of O leaves out an added O₂. Its bond to O is broken or made if it passes that length by 0.15 Å on both sides. Coordinates are in Å from the middle of the defect's anions, or from the O that has most of a lone hole, as are a form's distances to the chosen site and to other forms. The film's change leaves out any atom that is added or taken out, with its bonds.", "film's_making": "The film is modelled by 8 cubic, periodic and stoichiometric cells of 168 atoms, with no surface and no hydrogen of their own. A learned potential cooled each from a melt, at 270 K/ps from 1,900 to 700 K, at no pressure. r²SCAN relaxed the cells to zero pressure, though a cube keeps a shear stress of about 1 GPa, and aged them: it put a vacancy (neutral, and +2) or a proton at each O, or a hydride beside each metal atom, relaxed, undid that and relaxed again, and kept any form that was over 0.04 eV lower with no O–O or metal–metal bond. A wider search can still find lower ones. A sputtered or ALD film isn't made so, and its structure may differ.", "known_errors": "At 30 sites of ten such defects in three compositions, r²SCAN's search was repeated with up to twice the starts and other random shakes. Of their 55 forms, 51 kept their energy within 0.05 eV. The other four differed by 0.3 to 0.5 eV (20 to 35% of r²SCAN's mean gap), two each way, so a search can miss a lower form. In cells four times as large, relaxed again in r²SCAN at the lower cutoff and with no new search, 55 formation energies moved by 0.13 eV, and 39 levels by 0.12 (root mean squares; both about 9% of that gap). Those of charged added O, of two holes and of two trapped electrons moved by up to 0.5. At the same structures, 16 r²SCAN levels differed in VASP by 0.04 eV, and 47 formation energies by 0.08 (root mean squares; 3 and 6% of that gap).", "lab_check": "No energy or level of this defect in an amorphous film was compared with a measurement, so those and their trends with composition are unchecked. In crystals, the enthalpies of making ZnF₂ and GaF₃ from their metals' oxides and F₂, with O₂ given off, were compared with measured ones, at 298 K and with r²SCAN's harmonic modes. HSE06's were 2.5% off (0.05 eV for each F; a root mean square), within our bar of 0.2 eV, r²SCAN's and DD-PBE0's 3%, and HISS's 6%. HSE06's gap of amorphous InGaZnO₄ is 21% under measured ones, and DD-PBE0's and HISS's are 8 to 9% over.", "cell": {"atoms": "In24 Ga24 Zn24 O96", "side_Å": 12.87, "film's_density_g/cm³": 5.75}, "site": "cell 4, site 79, an O that was chosen at random, apart from its cell's others", "cell's_gap_eV": {"r²SCAN": 1.23, "HSE06": 2.37, "DD-PBE0": 3.34, "HISS": 3.25, "HSE06, relaxed": 2.43}, "calculated_static_permittivity_in_the_correction": 12.3, "charges": [{"charge": "−1", "starting_structures": "54", "it_is": "a fluoride ion", "its_anions": [{"atom": "F", "its_metals_(and_how_many_O_each_has)": "Zn at 2.09 Å (3 O), In at 2.17 Å (5 O), In at 2.23 Å (5 O)", "Bader_charge_e": -0.81}], "from_the_chosen_site_Å": 6.59, "film's_change": {"furthest_move": "O by 0.90 Å", "move_over_0.5_Å": "3 O and 1 Zn", "bonds_broken": "2 In–O and 1 Ga–O", "bonds_made": "2 In–O, 1 Ga–O and 2 Zn–O"}, "atoms_within_3.5_Å_xyz": "F 0.00 0.00 0.00; Zn -1.48 -0.74 -1.27; In 2.06 0.66 -0.17; In -1.40 0.33 1.71; O -2.60 -0.60 0.31; O 1.39 2.00 1.32; O -1.88 2.06 0.26; Zn 0.07 2.85 -0.04; O 2.28 -0.98 -1.41; O 2.40 -0.77 1.51; O 1.46 1.83 -1.89; O -0.70 -2.44 -1.72; O -1.22 0.55 -2.82; O -0.51 -1.14 2.90; Zn 1.08 -2.00 2.27", "its_own_atoms'_wavenumbers_cm⁻¹": [418, 286, 159], "formation_energy_eV": {"r²SCAN": -3.57, "HSE06": -3.62, "DD-PBE0": -4.1, "HISS": -4.35, "HSE06, relaxed": -3.65}, "of_which_the_images'_correction_in_r²SCAN_eV": 0.08, "to_add_for_a_free_energy_eV": {"against": "1 bar of F₂", "100 °C": 0.32}}], "notes": ["At charge −1, the film doesn't go back once the defect is undone, but in r²SCAN stays 0.17 eV over where it began."], "note_on_the_runs": "A run of rough relaxations has up to four, with the time of all and the steps of the longest.", "run_times": ["rough r²SCAN relaxations of a search, in our DFT code, 16 runs (168 to 169 atoms): 76 to 2,352 s each on 4 vCPUs (AMD EPYC, Intel Xeon).", "relaxations with a learned potential, and not DFT (169 atoms): 6 s on one shared H100.", "r²SCAN relaxation and single point, in our DFT code, 2 runs (168 to 169 atoms): 359 to 421 s each on 8 vCPUs (Intel Xeon).", "single points in HSE06, DD-PBE0, HISS, with the search for lower states, in our DFT code (169 atoms): 59 s on one H100.", "HSE06 relaxation and single point, in our DFT code (169 atoms): 24 s on one H100.", "r²SCAN force constants by finite differences, in our DFT code, 2 runs (168 to 169 atoms): 219 to 279 s each on 8 vCPUs (AMD EPYC, Intel Xeon).", "the molecule F₂ in each method, with its modes, in our DFT code (2 atoms): 166 s on 8 vCPUs (AMD EPYC).", "rough r²SCAN relaxations of a search, in our DFT code (168 atoms): 53 s on 8 vCPUs (AMD EPYC).", "r²SCAN relaxation and single point, in our DFT code (168 atoms): 19 s on one H200.", "single points in HSE06, DD-PBE0, HISS, with the search for lower states, in our DFT code (168 atoms): 38 s on one H200.", "HSE06 relaxation and single point, in our DFT code (168 atoms): 20 s on one H200.", "single points in r²SCAN, HSE06, DD-PBE0, HISS, with the search for lower states, in our DFT code (168 atoms): 122 s on one H200.", "single points in HSE06, with the search for lower states, in our DFT code (168 atoms): 40 s on one H200."]}